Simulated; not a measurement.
{"formula": "Zn2(SeO4)(TeO3)", "space_group": "P2_1", "property": "effective masses", "method": {"name": "r²SCAN without spin–orbit coupling or phonons, as the bare bands' conductivity masses, averaged over each edge's carriers at 300 K", "program": "The DFT code and BoltzTraP2 26.3.1", "known_error": "We have no test on bands as narrow as its holes', whose masses depend strongly on the functional, and whose real carriers often hop as small polarons, while in our tests the electrons' masses of 12 semiconductors were 8% off HSE06's."}, "notes": ["The layers lie in the ab plane.", "A carrier's mass is the harmonic mean over directions.", "The distance to the next band is the least at one k-point, among the states within 0.1 eV of the edge.", "Coordinates of k are in the reciprocal axes of the conventional cell.", "The remaining notes are on the crystal's structure and ground state.", "The gap in r²SCAN is typically 20 to 30% too narrow, by our tests."], "caution": "Some of these results are doubtful; see the notes after them.", "structure": {"cell": {"a": 5.189, "b": 8.184, "c": 7.206, "beta": 101.9}, "sites": [["Zn", "2a", 0.0084, 0, 0.2441], ["Zn", "2a", 0.4587, 0.1928, 0.0202], ["Te", "2a", 0.0083, 0.9157, 0.8284], ["Se", "2a", 0.4568, 0.2977, 0.5766], ["O", "2a", 0.1806, 0.7109, 0.8498], ["O", "2a", 0.2142, 0.3762, 1.0005], ["O", "2a", 0.2378, 0.8493, 0.4312], ["O", "2a", 0.2478, 1.0015, 0.0438], ["O", "2a", 0.2902, 0.4601, 0.616], ["O", "2a", 0.31, 0.2241, 0.3665], ["O", "2a", 0.4605, 0.1536, 0.7381]], "relaxed_in": "r²SCAN", "starting_structure": "a calculated one from the Open Quantum Materials Database"}, "values": {"electron_mass_mₑ": 1.4, "electron_masses_by_direction_mₑ": {"along b": 1.3, "at 5° from c": 1.4, "at 5° from the normal to the bc plane": 1.7}, "electron_mass_within_layers_mₑ": 1.5, "electron_density_of_states_mass_mₑ": 1.4, "effective_density_of_conduction_states_at_300_K_per_cm3": 4e+19, "conduction_bottom_at": "Γ", "distance_to_the_next_conduction_band_eV": 0.55, "hole_mass_mₑ": 9.0, "hole_masses_by_direction_mₑ": {"at 4° from [101]": 6.3, "along b": 9.0, "at 23° from [10−1]": 15}, "hole_mass_within_layers_mₑ": 10, "hole_density_of_states_mass_mₑ": 18, "effective_density_of_valence_states_at_300_K_per_cm3": 1.9e+21, "valence_top_at": "zone-boundary point k = (0.5, 0.5, −0.5)", "distance_to_the_next_valence_band_eV": 0.0}, "ground_state": {"method": "r²SCAN", "program": "dft", "energy_above_hull_meV_per_atom": 38, "magnetic_order": "none"}, "notes_on_the_results": {"notes": ["Two bands meet at the valence top.", "HSE06 puts the valence top at zone-boundary point k = (0, 0, 0.5), so the holes' masses may differ from these."]}, "run_times": {"this_property": ["r²SCAN single point with band energies, 5 runs (22 atoms, 36 k-points): from 19 s (bands at 58 k-points) to 48 s (bands at 320 k-points) on 16 vCPUs (AMD EPYC), summing to 3.2 min.", "r²SCAN single point with band energies (22 atoms, 36 k-points, bands at 1 k-point): 24 s on 4 vCPUs (AMD EPYC).", "BoltzTraP2, band interpolation and Boltzmann transport (22 atoms, 8 bands, 568 irreducible k-points): 7 s on 4 vCPUs (Intel Xeon).", "Together these used 54 vCPU-minutes."]}}